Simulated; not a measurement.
{"material": "amorphous Sn₂₉In₂₈Al₂₅Zn₁₈ oxide", "nominal_atomic_percent": {"Al": 9.78, "In": 10.96, "O": 60.86, "Sn": 11.35, "Zn": 7.05}, "how_its_cells_were_made": "The learned potential PET-MAD-S 1.6 cooled 6 melts of about 98 atoms (starting temperature 3300 to 4200 K) at 73 to 92 K/ps, with its pressure corrected to DFT's, to 45% of their starting temperature, and then to 300 K in a few ps. VASP, in r²SCAN+rVV10 without spin, then relaxed each glass's atoms and volume at 0 K. Springs kept the hot anions from pairing. So fast a quench leaves more disorder than a real glass has, and the composition may really crystallise or unmix.", "cell": "Number 3 of 6. One cell's values scatter about the glass's.", "atoms_in_the_cell": {"Al": 9, "In": 11, "O": 59, "Sn": 11, "Zn": 7}, "structure": {"method": "A learned potential's quench, last relaxed in r²SCAN+rVV10 by our DFT code.", "cubic_cell_side_angstrom": 10.737, "positions_angstrom": {"Al": [[7.56, 4.65, 9.16], [0.45, 6.87, 3.66], [6.86, 1.51, 3.05], [3.3, 7.54, 8.76], [6.5, 7.14, 9.3], [3.69, 6.93, 3.28], [4.25, 1.15, 5.16], [2.55, 4.67, 9.54], [8.04, 9.38, 8.09]], "In": [[1.09, 8.15, 0.89], [2.85, 8.89, 5.71], [10.05, 0.45, 2.9], [10.66, 6.38, 9.15], [0.47, 3.87, 7.07], [7.16, 10.26, 0.28], [8.81, 5.93, 0.92], [5.02, 6.13, 6.23], [0.56, 9.73, 8.8], [4.93, 5.62, 0.49], [2.34, 0.97, 2.25]], "O": [[9.18, 1.68, 10.3], [1.29, 3.76, 10.56], [1.27, 7.68, 5.03], [10.73, 3.23, 5.17], [10.61, 2.3, 8.26], [5.03, 6.79, 2.19], [2.35, 3.4, 2.78], [4.11, 5.51, 4.35], [6.92, 5.92, 10.51], [2.42, 9.72, 1.49], [4.79, 6.93, 9.46], [5.59, 1.52, 6.29], [6.71, 6.83, 5.27], [2.0, 6.21, 8.75], [9.19, 5.0, 9.78], [4.95, 3.8, 1.67], [8.55, 4.16, 1.98], [6.59, 1.51, 1.28], [9.59, 7.0, 4.73], [4.1, 0.88, 3.43], [3.72, 7.49, 7.01], [3.8, 10.61, 6.27], [6.83, 3.36, 10.17], [2.85, 5.63, 0.41], [4.35, 9.53, 8.86], [7.89, 3.45, 7.84], [8.15, 4.48, 5.21], [1.61, 0.45, 9.77], [9.0, 8.11, 7.11], [5.38, 4.18, 6.68], [6.74, 9.62, 6.87], [7.9, 7.2, 2.2], [0.2, 6.17, 0.68], [10.39, 8.28, 9.95], [0.45, 1.65, 1.5], [3.37, 2.71, 5.18], [8.74, 10.18, 1.61], [4.25, 4.08, 9.7], [0.07, 5.13, 3.17], [1.11, 0.62, 3.95], [9.27, 9.84, 4.53], [6.11, 2.85, 4.05], [7.14, 6.08, 7.95], [4.03, 8.47, 4.03], [8.61, 1.94, 3.4], [4.67, 1.62, 8.88], [1.08, 9.47, 6.84], [10.15, 5.64, 7.21], [5.23, 9.72, 0.91], [8.23, 1.48, 6.25], [2.3, 3.74, 7.97], [9.45, 10.46, 8.11], [7.11, 0.37, 8.98], [2.32, 8.57, 9.85], [6.57, 10.67, 3.73], [3.6, 1.34, 0.59], [7.41, 8.59, 9.53], [10.72, 8.26, 2.63], [2.06, 6.6, 2.72]], "Sn": [[5.35, 0.08, 7.75], [9.38, 3.8, 3.77], [8.43, 6.29, 6.27], [4.25, 3.65, 3.55], [5.11, 2.51, 10.72], [6.92, 3.04, 6.05], [10.38, 8.68, 5.72], [0.44, 2.0, 10.25], [8.69, 1.6, 8.27], [1.48, 4.87, 1.63], [3.5, 10.17, 10.56]], "Zn": [[8.83, 8.67, 2.84], [6.53, 6.8, 3.38], [4.94, 9.83, 2.88], [8.12, 2.75, 0.75], [4.12, 3.14, 7.76], [7.58, 10.55, 5.36], [1.56, 2.4, 4.55]]}}, "density": {"method": "The volume that VASP's r²SCAN+rVV10 gave after the learned potential's quench.", "known_error": "It was 4% from the measured density (root mean square) in 45 oxide glasses and dense films.", "g_per_cm3": 5.65}, "thermal_conductivity": {"method": "Calculated by the harmonic theory of Allen and Feldman, in r²SCAN+rVV10 without spin, by our plane-wave PAW DFT code. That relaxed the cell's atoms again at its volume, to 0.003 eV/Å, and found its force constants by perturbation theory, at 500 eV and Γ. They were interpolated to 4×4×4 wavevectors, with the long-ranged forces of the Born charges. A mode's diffusivity sums its couplings to the others by the heat flux, and we gave that sum's delta function a Gaussian's standard deviation of 1.2 meV, which is four spacings of the lower half of the modes. The modes have Bose–Einstein statistics, and the structure is frozen at every temperature. Anharmonicity, the long free paths of sound waves, any electrons' heat and a film's interfaces are left out.", "known_error": "It usually reads low, and it failed its check on films. For about 55 bulk oxide glasses at room temperature, it gave a median 0.8 of the measured value, and 0.65 to 1.1 for eight in ten. About a quarter of those were measured as diffusivities, which we multiplied by our own heat capacities. For 19 oxide and nitride films the median was 0.8 too, but that range was 0.5 to 1.6, and it predicted the changes between one laboratory's films no better than assuming none. In–Zn and In–Ga–Zn oxides read 0.45 to 0.75, and no oxide of Hf or Zr could be checked. Other temperatures are nearly unchecked, and the cold values can be much lower still, as Si₃N₄'s was at 100 K.", "at_300_k_w_per_m_k": 0.729, "along_x_y_and_z_at_300_k_w_per_m_k": [0.777, 0.682, 0.727], "by_temperature_w_per_m_k": {"100 K": 0.399, "150 K": 0.524, "200 K": 0.615, "250 K": 0.681, "300 K": 0.729, "400 K": 0.789, "500 K": 0.822, "600 K": 0.843}}, "dielectric_response": {"method": "Perturbation theory in r²SCAN+rVV10 by our DFT code, on a shifted 2×2×2 mesh, with the ions' part from the harmonic modes at Γ. One soft mode can dominate that part in a cell.", "known_error": "These weren't themselves checked against measurements. In 356 oxide cells both constants were a median 2% above those of a method in VASP, whose static constant erred by about 25% against measured oxides. That one was 1.6 to 1.8 times too high for five of nine films with much La or Zr, and only 0.4 to 0.6 of the four highest measured constants, those of Nb₂O₅, SrTa₂O₆, LaLuO₃ and a bismuth borate.", "electronic_dielectric_constant": 3.86, "static_dielectric_constant": 11.4, "mean_born_charges_e": {"Al": 2.81, "In": 3.2, "O": -2.01, "Sn": 3.96, "Zn": 2.11}}, "run_times": ["r²SCAN+rVV10 relaxation, perturbation theory with a field and Allen–Feldman sums in our DFT code (97 atoms): 555 s on 16 vCPUs (AMD EPYC)."]}